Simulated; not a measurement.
{"formula": "YCoGe", "space_group": "Pnma", "property": "orbital make-up of the electronic states", "method": {"name": "r²SCAN, with Löwdin's projections of the states", "program": "our DFT code", "known_error": "In our tests on 61 crystals, our DFT code and VASP agreed within 0.05 eV on a centre and 1 point on a share nine times in ten, but another choice of orbitals often changes a share by 10 to 60% of itself, and typically moves a centre by 0.1 eV, or by 0.3 for an early metal's d and 0.7 for a metal's p."}, "notes": ["Our DFT code projects the states on free atoms' orbitals, made orthogonal by Löwdin's method, and our own script averages over energy, so counts and shares are approximate.", "A shell's centre is the mean energy of the middle 80% of its filled states, over all its element's atoms, and its marks are the means around their 10% and 90% points. Its count includes its share of the bonds, so a formally empty shell has one too.", "Energies are from the Fermi level, and states are counted down to −12 eV, or −17 for Y 4d, Ge 4s and Ge 4p. A shell may have gaps between its marks, so its centre is a mean and needn't be a level. Weight in a distant band can pull a mark far out, and the centre too.", "Densities of states are of both spins, and are converged to about 5%, except beside narrow peaks and in dips. Those at the Fermi level are averaged over about 0.1 eV, so beside a steep edge they take in its tail.", "The rest of the states lies in shells that aren't named, such as most elements' outer s, or in no orbital, as between the atoms. Most metals' empty p shells aren't projected on, so their neighbours' counts and shares take in part of that weight.", "The d shell of Y is wide enough to take in part of the neighbours' states, so its weight in the filled states and at the Fermi level can be too high.", "The remaining notes are on the crystal's structure and ground state.", "A real form can lie above another if it is made at high pressure or temperature. DFT can also misrank two forms, as r²SCAN puts rutile above anatase, and hcp Co above bcc.", "r²SCAN puts the magnetic metals Cr, Fe and Co too low in energy beside many of their compounds, so one that has been made can seem unstable, most of all where that element is among its competing phases.", "A non-collinear magnetic order, of which none was calculated, may be lower.", "r²SCAN can give a metal moments that are too large, or that the real one lacks, and can choose the wrong order."], "caution": "The crystal's structure or ground state is in some doubt; see the notes after the results.", "values": {"filled_shells": {"Y 4d": {"electrons_per_atom": 2.2, "centre_eV": -2.38, "lower_mark_eV": -7.2, "upper_mark_eV": -0.4}, "Co 3d": {"electrons_per_atom": 7.8, "centre_eV": -1.96, "lower_mark_eV": -3.4, "upper_mark_eV": -0.6}, "Ge 4s": {"electrons_per_atom": 1.4, "centre_eV": -9.01, "lower_mark_eV": -9.8, "upper_mark_eV": -6.2}, "Ge 4p": {"electrons_per_atom": 3.2, "centre_eV": -2.88, "lower_mark_eV": -4.7, "upper_mark_eV": -0.8}}, "states_at_the_fermi_level_per_eV_per_atom": 0.46, "mean_states_per_eV_per_atom_in_ranges_from_the_fermi_level": {"−1.5 to 0 eV": 1.01, "−0.3 to 0 eV": 0.49, "0 to 0.3 eV": 0.46, "0 to 1.5 eV": 0.55}, "shares_at_the_fermi_level_percent": {"Co 3d": 44, "Y 4d": 31, "Ge 4p": 17, "Ge 4s": 1, "the rest": 6}, "states_at_the_fermi_level_per_eV_per_atom_of_its_element": {"Y 4d": 0.43, "Co 3d": 0.62, "Ge 4s": 0.018, "Ge 4p": 0.24}}, "structure": {"cell": {"a": 6.978, "b": 4.244, "c": 7.235}, "sites": [["Y", "4c", 0.0136, 0.25, 0.2017], ["Co", "4c", 0.3448, 0.25, 0.9374], ["Ge", "4c", 0.2041, 0.25, 0.6003]], "relaxed_in": "r²SCAN", "starting_structure": "a calculated one from the Materials Project"}, "ground_state": {"method": "r²SCAN", "program": "our DFT code", "energy_above_hull_meV_per_atom": 26, "magnetic_order": "antiferromagnetic"}, "notes_on_the_results": {"notes": ["Within 1.5 eV of the Fermi level the density of states, per eV and atom and averaged over about 0.1 eV, is highest (1.35) at −1.00 eV. Within 1.5 eV of the Fermi level it is lowest (0.26) at +0.35 eV.", "The remaining notes are on the crystal's structure and ground state.", "Another structure of this formula, one built by analogy with a form of CeCoGe, in space group P4/nmm, lies 19 meV per atom below the crystal.", "In its magnetic order, a distortion strains the crystal by up to 0.4% and shifts atoms by up to 0.02 Å, which is averaged out in the structure that is given."]}, "run_times": {"this_property": ["Our DFT code, r²SCAN single point with density of states (24 atoms, 5×5×5 k-mesh, 720-point k-mesh for the density of states, spin-polarised): 3.9 min on 16 vCPUs (AMD EPYC)."]}}